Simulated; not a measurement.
{"formula": "Ti3NbIn2C2", "space_group": "P3m1", "property": "orbital make-up of the electronic states", "method": {"name": "r²SCAN, with Löwdin's projections of the states", "program": "our DFT code", "known_error": "In our tests on 61 crystals, our DFT code and VASP agreed within 0.05 eV on a centre and 1 point on a share nine times in ten, but another choice of orbitals often changes a share by 10 to 60% of itself, and typically moves a centre by 0.1 eV, or by 0.3 for an early metal's d and 0.7 for a metal's p."}, "notes": ["Our DFT code projects the states on free atoms' orbitals, made orthogonal by Löwdin's method, and our own script averages over energy, so counts and shares are approximate.", "A shell's centre is the mean energy of the middle 80% of its filled states, over all its element's atoms, and its marks are the means around their 10% and 90% points. Its count includes its share of the bonds, so a formally empty shell has one too.", "Energies are from the Fermi level, and states are counted down to −17 eV. A shell may have gaps between its marks, so its centre is a mean and needn't be a level. Weight in a distant band can pull a mark far out, and the centre too.", "Densities of states are of both spins, and are converged to about 5%, except beside narrow peaks and in dips. Those at the Fermi level are averaged over about 0.1 eV, so beside a steep edge they take in its tail.", "The rest of the states lies in shells that aren't named, such as most elements' outer s, or in no orbital, as between the atoms. Most metals' empty p shells aren't projected on, so their neighbours' counts and shares take in part of that weight.", "These states are calculated without spin–orbit coupling, which would split In 5p."], "values": {"filled_shells": {"Ti 3d": {"electrons_per_atom": 2.8, "centre_eV": -2.27, "lower_mark_eV": -6.3, "upper_mark_eV": -0.4}, "Nb 4d": {"electrons_per_atom": 4.1, "centre_eV": -2.73, "lower_mark_eV": null, "upper_mark_eV": -0.4}, "In 5s": {"electrons_per_atom": 1.1, "centre_eV": -5.52, "lower_mark_eV": -8.6, "upper_mark_eV": -2.0}, "In 5p": {"electrons_per_atom": 2.3, "centre_eV": -2.91, "lower_mark_eV": null, "upper_mark_eV": -0.9}, "C 2p": {"electrons_per_atom": 3.3, "centre_eV": -3.71, "lower_mark_eV": -5.1, "upper_mark_eV": -2.5}}, "states_at_the_fermi_level_per_eV_per_atom": 0.29, "mean_states_per_eV_per_atom_in_ranges_from_the_fermi_level": {"−1.5 to 0 eV": 0.57, "−0.3 to 0 eV": 0.47, "0 to 0.3 eV": 0.23, "0 to 1.5 eV": 0.52}, "shares_at_the_fermi_level_percent": {"Ti 3d": 59, "Nb 4d": 26, "In 5p": 7, "C 2p": 2, "In 5s": 1, "the rest": 4}, "states_at_the_fermi_level_per_eV_per_atom_of_its_element": {"Ti 3d": 0.46, "Nb 4d": 0.62, "In 5s": 0.017, "In 5p": 0.087, "C 2p": 0.019}}, "structure": {"cell": {"a": 3.13, "c": 14.293}, "sites": [["Ti", "1a", 0, 0, 0], ["Ti", "1a", 0, 0, 0.3391], ["Ti", "1b", "1/3", "2/3", 0.495], ["Nb", "1b", "1/3", "2/3", 0.8351], ["In", "1a", 0, 0, 0.6635], ["In", "1b", "1/3", "2/3", 0.1699], ["C", "1c", "2/3", "1/3", 0.4169], ["C", "1c", "2/3", "1/3", 0.9236]], "relaxed_in": "r²SCAN", "starting_structure": "a calculated one, made by putting other elements into a structure from the Materials Project or the Crystallography Open Database and relaxing it with the learned potential PET-OMat"}, "ground_state": {"method": "r²SCAN", "program": "our DFT code", "energy_above_hull_meV_per_atom": 0, "magnetic_order": "none"}, "notes_on_the_results": {"notes": ["Part of Nb 4d lies far down, among the s bands, which pull its lower mark down to −7.2 eV, so that isn't given as a value.", "Part of In 5p lies far down, among the s bands, which pull its lower mark down to −7.2 eV, so that isn't given as a value.", "Within 1.5 eV of the Fermi level the density of states, per eV and atom and averaged over about 0.1 eV, is highest (0.97) at −1.15 eV. It stays above half of that from −2.12 to −0.83 eV, which reaches beyond those 1.5 eV. Within 1.5 eV of the Fermi level it is lowest (0.22) at +0.15 eV."]}, "run_times": {"this_property": ["Our DFT code, r²SCAN single point with density of states (8 atoms, 507 k-points, 2,880-point k-mesh for the density of states): 25 s on 16 vCPUs (AMD EPYC)."]}}